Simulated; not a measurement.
{"formula": "Ta2CoAl3", "space_group": "R-3m", "property": "surface energy and work function", "of": {"face": "(0 1 -1 2)", "termination": "half a plane of Al, with Ta at 0.90 Å beneath it as cut"}, "method": {"name": "r²SCAN on a slab", "program": "dft", "known_error": "In our r²SCAN tests on four faces of Fe and Ni, work functions were 0.25 to 1.0 eV too low, and Fe's mean surface energy matched measurement; other magnets' are untested."}, "notes": ["The slab was started in the crystal's magnetic order, and no other was tried at the face.", "The surface stress is rough: in our test on one face of a metal, it went from 0.8 to 1.9 N/m with the mesh and the thickness.", "The moments are sizes, for each element's outermost atoms, however deep those lie. Each is within a sphere whose radius is about 0.4 of its atom's shortest bond, so a change in that bond at the face changes the value by that alone.", "The cut leaves half of one plane on each side, and a face that ends in a whole plane can have very different values.", "The slab is bare and stoichiometric. A learned potential (PET-OMat) chose its cut and starting positions, from which r²SCAN relaxed it. A reconstruction may have been missed, and no other thickness was tried.", "The values leave out spin–orbit coupling.", "The remaining notes are on the crystal's structure and ground state.", "r²SCAN can give a metal moments that are too large, or that the real one lacks, and can choose the wrong order."], "structure": {"cell": {"a": 5.052, "c": 11.915}, "sites": [["Ta", "6c", 0, 0, 0.377], ["Co", "3a", 0, 0, 0], ["Al", "9d", 0.5, 0, 0.5]], "relaxed_in": "r²SCAN", "starting_structure": "a calculated one, made by putting other elements into a structure from the Materials Project or the Crystallography Open Database and relaxing it with the learned potential PET-OMat", "slab": {"atoms": 36, "thickness_A": 10.6, "surface_cell": {"a": 5.05, "b": 9.86, "gamma": 90.0}}}, "values": {"surface_energy_J_per_m2": 2.65, "work_function_eV": 4.27, "tensile_surface_stress_averaged_over_directions_N_per_m": 3.5, "outer_atoms_move_out_from_slab_middle_A": {"Al": 0.07}, "moment_within_spheres_of_topmost_atoms_μB": {"Co": {"least": 0.77, "greatest": 1.56}}, "their_moment_within_spheres_in_the_crystal_μB": {"Co": 1.16}}, "ground_state": {"method": "r²SCAN", "program": "dft", "energy_above_hull_meV_per_atom": 0, "magnetic_order": "antiferromagnetic"}, "notes_on_the_results": {"notes": ["The cut breaks 32.1 Ta–Al (2.90 to 2.92 Å), 8.0 Al–Al (2.53 Å), 8.0 Co–Al (2.46 Å), 8.0 Ta–Co (2.96 Å) and 8.0 Ta–Ta (3.10 Å) bonds per nm², for the two new faces together.", "Another cut of this face gives 2.63 J/m², as the mean of its two sides.", "Another cut of this face gives 2.61 J/m², as the mean of its two sides."]}, "run_times": {"this_property": ["The learned potential PET-OMat, first guess at the structure, which DFT may not use (12 atoms): 7 s on 4 vCPUs (AMD EPYC).", "The learned potential PET-OMat, screening and relaxations of candidate slabs, 4 runs (at most 96 atoms): from 52 s (1 face) to 2.6 min (12 faces) on 16 vCPUs (Intel Xeon), summing to 5.5 min.", "r²SCAN relaxation in a fixed cell, 5 runs (spin-polarised, cell with vacuum): from 36 s (24 atoms, 64 k-points, 6 steps) to 5.5 min (36 atoms, 32 k-points, 6 steps) on 16 vCPUs, summing to 10 min.", "r²SCAN single point, 8 runs (spin-polarised): from 34 s (12 atoms, 1,232 k-points) to 2.9 min (36 atoms, 66 k-points, cell with vacuum) on 16 vCPUs, summing to 10 min.", "Together these used 6.8 vCPU-hours.", "These runs were for 5 cuts of its faces together."]}}